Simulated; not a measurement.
{"material": "amorphous SiO₂/largely crystalline HfO₂ with an oxide layer of Ba", "family": "dipole layers between amorphous silica and largely crystalline hafnia", "design": {"dopant": "Ba", "codopant": null, "share": 50}, "added_cations_1e14_per_cm2": {"Ba": 7.26}, "method": "Learned potentials made this structure. NEP89 quenched the two films, and PET-MAD relaxed them, and then, with every mass set to 25 u, melted the middle of the stack at 5000 K, held it at 3200 K for 4.5 ps, cooled it to 1400 K in 9 ps and then to 100 K, and relaxed it. r²SCAN at 500 eV (PAW, Γ point, dipole correction) then relaxed it for up to 12 steps, towards 0.12 eV/Å. Atoms tagged 0 stayed where the potentials put them, and those tagged 2 moved as one body. The undoped stacks' and crystalline oxides' values were calculated beforehand in the DFT code, with the same PAW files. A threshold shift is the vacuum step of a blank, which is the same stack with a layer of HfO₂, less this stack's.", "check_against_measurements": "This method missed its check: for six elements, differences between mean shifts were 0.32 V off, where 0.25 was allowed and predicting no change gives 0.44. That supports a large change's direction, and not its size. The other quantities are unchecked. No measured shift was compared for Ba.", "limits": "There is no silicon channel, gate metal or fixed charge, and the layer was put at the interface by hand. The potentials have no explicit long-range electrostatics. PET-MAD's energies favour large dipoles more than r²SCAN's do, so it probably exaggerates differences between layers. The slab's free faces can set its gap. The melt's height is fixed by an assumed volume for each oxide, which the added thickness mostly repeats.", "note": "This is one small glass. Its step scatters from glass to glass by 0.6 to 1.2 V, depending on the layer, so only the mean of many is a prediction. A state's shares are as the DFT code divides it among the atoms, and another division would give other shares.", "zero_of_the_shifts": "The blank only adds HfO₂ to HfO₂, which should shift nothing, yet its vacuum step lies 0.26 ± 0.05 V from that of the stack with no layer, for an unknown cause. So the zero of these shifts is unsure by about that much, and those from the blank were mostly more negative than the measured ones.", "threshold_shift_of_all_cells_V": {"mean": -1.329, "standard_error": 0.079, "cells": 126, "mean_from_the_stack_with_no_layer": -1.066}, "r2SCAN": {"vacuum_step_hafnia_less_silica_eV": 0.888, "slab_gap_eV": 2.461, "highest_filled_state_shares": {"O": 0.85, "Si": 0.0, "Hf": 0.0, "Ba": 0.14}, "lowest_empty_state_shares": {"O": 0.7, "Si": 0.25, "Hf": 0.0, "Ba": 0.05}, "threshold_shift_V": -2.24, "largest_force_left_eV_per_angstrom": 0.069, "dopants": {"Ba": {"effective_coordination_number": 4.08, "oxygen_bond_angstrom": 2.567, "share_of_its_oxygens_on_Si": 0.29, "share_of_its_oxygens_on_Hf": 0.62}}, "Si_O_Si_bridges": 46, "oxygens_on_one_Si": 4, "O_O_bonds": 0}, "structure_from_the_learned_potentials": {"cell_angstrom": [10.5, 10.5, 30.0], "elements": "O O O O Si O O Si O Si O Si O O O O O Si Si O O Si Si Si O Si O O O Si O O O Si Si O O O Si O Si O O Si O Si O O Si O O O O O Si O O O O O O Si O Si Si O O O Si O O Si O O Hf O O O O O Hf O Hf Hf O O O Hf Hf O Hf Hf O O Hf Hf O O O O O O O O O Hf O O Hf Hf O O O O O O O Hf O O O Hf Hf Hf O Hf Hf O O O Hf O O O Hf O O O Hf O Hf O Hf O Ba O O O Ba Ba Ba O Ba O Ba O O Ba Ba O", "tags": "1110101011001110101010100111111101010000011100000000000110011100111100011122121222121121222221111111221212212122121121211121112222122112211121221111111111111111", "positions_angstrom": [[9.739, 5.983, 12.097], [7.673, 8.247, 9.854], [9.829, 2.17, 12.27], [5.884, 2.443, 5.693], [0.764, 1.664, 11.671], [0.564, 1.267, 5.608], [7.081, 1.806, 12.185], [8.22, 1.629, 8.493], [8.774, 5.954, 9.538], [1.836, 5.377, 10.366], [4.979, 0.571, 7.458], [3.121, 4.092, 7.875], [6.355, 9.743, 11.743], [0.468, 8.982, 10.079], [7.775, 7.068, 17.252], [8.508, 2.124, 5.453], [8.934, 9.926, 11.393], [9.2, 8.319, 6.07], [1.508, 8.123, 9.181], [8.0, 7.351, 5.464], [5.726, 1.041, 9.983], [5.835, 0.018, 8.711], [7.676, 8.889, 11.336], [1.862, 1.843, 8.97], [3.276, 1.653, 5.824], [4.414, 7.837, 9.245], [8.461, 1.913, 10.012], [3.083, 4.826, 9.333], [0.42, 4.443, 10.387], [9.32, 7.193, 13.077], [8.321, 4.063, 11.259], [1.205, 6.587, 9.47], [7.012, 6.582, 7.741], [9.5, 5.14, 10.771], [3.934, 6.487, 6.362], [2.998, 8.551, 9.695], [9.583, 1.3, 7.69], [5.411, 6.386, 5.668], [4.66, 1.943, 6.642], [0.157, 7.94, 5.421], [6.974, 6.236, 6.14], [0.004, 8.314, 12.721], [3.165, 1.848, 9.954], [8.434, 2.453, 11.511], [1.915, 0.639, 7.878], [9.534, 1.0, 6.086], [1.792, 3.168, 8.007], [2.84, 7.321, 5.503], [8.152, 7.243, 8.701], [7.395, 0.229, 8.305], [2.162, 9.77, 5.617], [4.149, 7.168, 7.804], [7.429, 4.682, 5.821], [3.195, 5.057, 6.588], [1.643, 8.293, 6.0], [4.54, 3.475, 11.63], [5.005, 6.942, 10.394], [9.048, 9.944, 5.819], [7.467, 2.858, 7.735], [7.891, 7.764, 12.454], [2.378, 5.781, 11.763], [5.912, 0.801, 11.572], [4.41, 3.12, 7.732], [1.981, 0.748, 6.233], [3.562, 2.268, 11.515], [0.656, 1.692, 10.044], [5.434, 9.039, 8.949], [2.088, 2.388, 12.253], [7.337, 3.072, 6.127], [9.196, 7.953, 7.673], [1.437, 8.235, 7.597], [10.478, 9.431, 11.552], [7.258, 0.525, 20.088], [1.868, 1.193, 19.637], [2.238, 0.544, 24.151], [0.486, 6.943, 24.576], [5.68, 2.925, 18.867], [2.241, 9.791, 22.567], [0.499, 0.064, 16.688], [5.739, 9.798, 22.564], [9.237, 0.546, 24.149], [5.738, 7.271, 22.764], [9.111, 10.072, 20.357], [5.738, 0.548, 24.148], [9.116, 8.79, 18.877], [9.6, 1.114, 19.115], [5.738, 2.021, 22.758], [7.641, 2.042, 18.72], [7.489, 8.385, 23.047], [7.489, 4.503, 24.521], [5.738, 5.798, 24.152], [0.49, 3.131, 23.049], [3.989, 4.502, 24.524], [7.427, 5.757, 20.662], [7.467, 7.184, 19.157], [0.864, 1.581, 17.779], [5.721, 8.46, 18.944], [5.774, 5.92, 18.812], [4.091, 5.716, 20.634], [4.239, 8.159, 14.649], [0.488, 4.501, 24.521], [9.239, 7.266, 22.755], [4.276, 0.471, 20.063], [7.491, 6.945, 24.574], [7.543, 8.604, 20.929], [7.489, 3.135, 23.047], [2.238, 7.264, 22.761], [0.488, 9.062, 20.775], [3.987, 8.383, 23.051], [9.086, 4.535, 20.396], [7.489, 9.753, 24.522], [0.487, 9.75, 24.518], [7.49, 3.235, 20.919], [2.238, 2.014, 22.76], [3.944, 3.231, 20.919], [3.988, 8.577, 20.963], [3.986, 6.944, 24.579], [5.772, 4.535, 20.334], [9.239, 2.017, 22.76], [0.512, 7.412, 17.044], [2.589, 3.746, 18.703], [2.312, 4.608, 20.459], [3.988, 3.134, 23.049], [3.999, 7.137, 19.163], [8.624, 3.772, 18.599], [2.418, 9.973, 20.444], [2.238, 5.794, 24.153], [5.738, 4.549, 22.566], [3.988, 1.694, 24.575], [3.99, 9.752, 24.524], [3.769, 2.145, 19.007], [7.487, 1.695, 24.573], [9.236, 9.794, 22.564], [0.459, 3.752, 20.875], [5.768, 9.72, 20.475], [9.239, 4.544, 22.563], [0.488, 1.692, 24.579], [9.579, 6.242, 19.388], [0.491, 7.659, 18.936], [3.606, 6.794, 17.312], [9.238, 5.797, 24.147], [4.823, 4.136, 15.553], [0.489, 8.38, 23.046], [2.24, 4.543, 22.568], [2.562, 4.659, 16.25], [3.104, 1.482, 17.236], [0.477, 3.133, 16.732], [9.137, 6.91, 14.594], [2.606, 9.06, 16.29], [3.494, 7.943, 12.464], [8.898, 9.293, 16.325], [0.931, 0.104, 12.113], [5.716, 6.47, 15.8], [2.389, 8.788, 18.875], [5.83, 4.627, 9.997], [4.432, 0.982, 12.227], [1.872, 6.369, 19.651], [9.47, 5.252, 16.594], [5.348, 1.927, 15.484], [7.349, 1.266, 16.997]]}, "structure_after_r2SCAN": {"cell_angstrom": [10.5, 10.5, 30.0], "elements": "O O O O Si O O Si O Si O Si O O O O O Si Si O O Si Si Si O Si O O O Si O O O Si Si O O O Si O Si O O Si O Si O O Si O O O O O Si O O O O O O Si O Si Si O O O Si O O Si O O Hf O O O O O Hf O Hf Hf O O O Hf Hf O Hf Hf O O Hf Hf O O O O O O O O O Hf O O Hf Hf O O O O O O O Hf O O O Hf Hf Hf O Hf Hf O O O Hf O O O Hf O O O Hf O Hf O Hf O Ba O O O Ba Ba Ba O Ba O Ba O O Ba Ba O", "tags": "1110101011001110101010100111111101010000011100000000000110011100111100011122121222121121222221111111221212212122121121211121112222122112211121221111111111111111", "positions_angstrom": [[9.738, 5.958, 12.097], [7.681, 8.242, 9.862], [9.83, 2.184, 12.258], [5.884, 2.443, 5.693], [0.759, 1.661, 11.662], [0.564, 1.267, 5.608], [7.089, 1.793, 12.165], [8.22, 1.629, 8.493], [8.78, 5.952, 9.523], [1.835, 5.382, 10.366], [4.979, 0.571, 7.458], [3.121, 4.092, 7.875], [6.37, 9.732, 11.742], [0.473, 9.004, 10.049], [7.941, 6.863, 17.433], [8.508, 2.124, 5.453], [8.949, 9.918, 11.391], [9.2, 8.319, 6.07], [1.523, 8.129, 9.19], [8.0, 7.351, 5.464], [5.734, 1.03, 9.982], [5.835, 0.018, 8.711], [7.697, 8.874, 11.36], [1.862, 1.843, 8.97], [3.276, 1.653, 5.824], [4.421, 7.833, 9.256], [8.472, 1.915, 10.003], [3.076, 4.834, 9.319], [0.42, 4.449, 10.361], [9.366, 7.168, 13.109], [8.315, 4.06, 11.236], [1.206, 6.595, 9.471], [7.012, 6.582, 7.741], [9.5, 5.137, 10.764], [3.934, 6.487, 6.362], [3.01, 8.538, 9.71], [9.583, 1.3, 7.69], [5.411, 6.386, 5.668], [4.66, 1.943, 6.642], [0.157, 7.94, 5.421], [6.974, 6.236, 6.14], [0.039, 8.276, 12.673], [3.168, 1.839, 9.938], [8.43, 2.455, 11.504], [1.915, 0.639, 7.878], [9.534, 1.0, 6.086], [1.792, 3.168, 8.007], [2.84, 7.321, 5.503], [8.152, 7.243, 8.701], [7.395, 0.229, 8.305], [2.162, 9.77, 5.617], [4.149, 7.168, 7.804], [7.429, 4.682, 5.821], [3.195, 5.057, 6.588], [1.643, 8.293, 6.0], [4.548, 3.449, 11.601], [5.036, 6.932, 10.381], [9.048, 9.944, 5.819], [7.467, 2.858, 7.735], [7.933, 7.754, 12.477], [2.398, 5.758, 11.755], [5.911, 0.788, 11.578], [4.41, 3.12, 7.732], [1.981, 0.748, 6.233], [3.562, 2.248, 11.509], [0.653, 1.692, 10.031], [5.434, 9.035, 8.926], [2.085, 2.388, 12.222], [7.337, 3.072, 6.127], [9.196, 7.953, 7.673], [1.437, 8.235, 7.597], [10.491, 9.416, 11.539], [7.445, 0.304, 20.293], [2.051, 0.975, 19.86], [2.424, 0.339, 24.356], [0.672, 6.738, 24.78], [5.858, 2.698, 19.062], [2.428, 9.586, 22.771], [0.692, -0.122, 16.884], [5.925, 9.593, 22.768], [9.423, 0.34, 24.354], [5.924, 7.066, 22.969], [9.292, 9.846, 20.565], [5.924, 0.343, 24.352], [9.302, 8.576, 19.072], [9.784, 0.901, 19.325], [5.924, 1.816, 22.962], [7.829, 1.837, 18.952], [7.675, 8.18, 23.252], [7.675, 4.297, 24.725], [5.924, 5.592, 24.356], [0.676, 2.925, 23.254], [4.176, 4.296, 24.728], [7.612, 5.545, 20.857], [7.652, 6.966, 19.359], [1.033, 1.376, 18.01], [5.91, 8.254, 19.143], [5.949, 5.705, 19.015], [4.275, 5.509, 20.844], [4.398, 8.0, 14.723], [0.674, 4.295, 24.725], [9.425, 7.061, 22.959], [4.459, 0.243, 20.272], [7.677, 6.74, 24.778], [7.731, 8.382, 21.12], [7.675, 2.93, 23.251], [2.424, 7.058, 22.965], [0.671, 8.834, 20.963], [4.173, 8.178, 23.255], [9.276, 4.326, 20.589], [7.675, 9.547, 24.726], [0.673, 9.545, 24.722], [7.683, 3.022, 21.103], [2.424, 1.808, 22.964], [4.13, 3.022, 21.12], [4.175, 8.352, 21.155], [4.172, 6.738, 24.784], [5.953, 4.322, 20.539], [9.426, 1.811, 22.964], [0.686, 7.21, 17.236], [2.766, 3.524, 18.925], [2.491, 4.407, 20.672], [4.174, 2.929, 23.253], [4.187, 6.936, 19.386], [8.802, 3.573, 18.782], [2.601, 9.752, 20.653], [2.424, 5.589, 24.357], [5.924, 4.344, 22.77], [4.174, 1.488, 24.78], [4.176, 9.547, 24.729], [3.944, 1.922, 19.255], [7.673, 1.49, 24.777], [9.422, 9.589, 22.768], [0.642, 3.55, 21.075], [5.958, 9.506, 20.687], [9.425, 4.338, 22.767], [0.674, 1.486, 24.783], [9.76, 6.03, 19.569], [0.673, 7.45, 19.138], [3.802, 6.639, 17.51], [9.424, 5.591, 24.351], [4.962, 3.945, 15.738], [0.675, 8.175, 23.251], [2.427, 4.337, 22.772], [2.714, 4.488, 16.549], [3.299, 1.269, 17.463], [0.652, 2.947, 16.981], [9.254, 6.875, 14.629], [2.786, 8.873, 16.511], [3.61, 7.867, 12.604], [9.056, 9.119, 16.552], [0.922, 0.105, 12.095], [5.849, 6.286, 16.02], [2.566, 8.581, 19.071], [5.838, 4.622, 10.018], [4.418, 0.954, 12.194], [2.062, 6.148, 19.82], [9.628, 5.077, 16.78], [5.45, 1.71, 15.877], [7.522, 1.027, 17.236]]}, "run_times": ["melt and quench of 2 cells with the learned potential PET-MAD, 64 runs (160 atoms): 2,282 to 7,462 s each on 4 vCPUs (AMD EPYC, Intel Xeon).", "r²SCAN relaxation, 126 runs (160 atoms): 100 to 864 s each on 16 vCPUs (AMD EPYC, Intel Xeon).", "HSE06 single point, 4 runs (160 atoms): 441 to 710 s each on 16 vCPUs (AMD EPYC, Intel Xeon)."]}